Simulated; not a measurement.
{"formula": "Tl2PbZrS4", "space_group": "C2/c", "property": "effective masses", "method": {"name": "r²SCAN+rVV10 without spin–orbit coupling or phonons, as the bare bands' conductivity masses, averaged over each edge's carriers at 300 K", "program": "The DFT code and BoltzTraP2 26.3.1", "known_error": "Without spin–orbit coupling, masses in compounds of Tl, Pb, Bi, Po or At can be far off, and in our tests on two lead chalcogenides were about four times the measured ones or more."}, "notes": ["A carrier's mass is the harmonic mean over directions.", "The distance to the next band is the least at one k-point, among the states within 0.1 eV of the edge.", "Spin–orbit coupling on its heavy atoms can change the masses markedly.", "Coordinates of k are in the reciprocal axes of the conventional cell.", "The remaining notes are on the crystal's structure and ground state.", "Without spin–orbit coupling, the gap in r²SCAN+rVV10 of a compound of Pb, Bi or Po can be far wider than the real one, as it is in PbTe and Bi₂Te₃.", "With spin–orbit coupling a gap in r²SCAN+rVV10 is usually too narrow, so it needn't be nearer the real one than the gap without."], "structure": {"cell": {"a": 15.431, "b": 8.226, "c": 6.776, "beta": 109.09}, "sites": [["Tl", "8f", 0.2492, 0.1257, 0.2324], ["Pb", "4e", 0, 0.8767, 0.25], ["Zr", "4e", 0, 0.3778, 0.25], ["S", "8f", 0.0971, 0.396, 0.0024], ["S", "8f", 0.107, 0.1606, 0.4651]], "relaxed_in": "r²SCAN+rVV10", "starting_structure": "a measured one from the Crystallography Open Database"}, "values": {"electron_mass_mₑ": 0.35, "electron_masses_by_direction_mₑ": {"at 22° from [10−1]": 0.26, "along b": 0.37, "at 22° from [101]": 0.48}, "electron_density_of_states_mass_mₑ": 0.35, "effective_density_of_conduction_states_at_300_K_per_cm3": 5.2e+18, "conduction_bottom_at": "Γ", "distance_to_the_next_conduction_band_eV": 0.49, "hole_mass_mₑ": 0.39, "hole_masses_by_direction_mₑ": {"at 5° from the normal to the bc plane": 0.25, "along b": 0.5, "at 5° from c": 0.62}, "hole_density_of_states_mass_mₑ": 0.41, "effective_density_of_valence_states_at_300_K_per_cm3": 6.7e+18, "valence_top_at": "zone-boundary point k = (1, 0, 0)", "distance_to_the_next_valence_band_eV": 0.73}, "ground_state": {"method": "r²SCAN+rVV10", "program": "dft", "energy_above_hull_meV_per_atom": 0, "magnetic_order": "none"}, "run_times": {"this_property": ["r²SCAN+rVV10 single point with band energies, 6 runs (16 atoms, 24 k-points): from 11 s (bands at 42 k-points) to 33 s (bands at 237 k-points) on 16 vCPUs (AMD EPYC), summing to 2.2 min.", "BoltzTraP2, band interpolation and Boltzmann transport (16 atoms, 3 bands, 689 irreducible k-points): 23 s on 4 vCPUs (Intel Xeon).", "Together these used 37 vCPU-minutes."]}}